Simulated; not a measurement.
{"series": "The Ir–Mo system (further candidates)", "what_changes": "the structure, and the share of Mo where the formulas differ", "about": "These values are gathered from the members' own records, and the series may have further members that aren't given here. A pair of members is compared in the methods that have both. The methods disagree on it if two put it in opposite orders, each by more than any stated margin, and it's otherwise too close to tell if one is within that margin. Signs are counted likewise. A percentage is null where the mean size is within the margin. Agreement between methods doesn't show that they're right.", "quantities": [{"quantity": "the mean ρλ at 295 K, in 1e-16 Ω m²", "methods_and_checks": ["Plane-wave PAW DFT, on perfect crystals, each at its functional's own 0 K lattice."], "members": [{"member": "MoIr3 (space group P6_3/mmc)", "note": "In HSE06 the program warned of a possible lower state, with a gap or unpaired spins, though true metals can get that warning too. A search of the primitive cell found none.", "r²SCAN": 9.17, "PBEsol": 9.09, "RPBE": 9.35, "r²SCAN with spin–orbit coupling": 9.8, "LAK": 9.32, "TASK": 9.04, "HSE06": 9.56}, {"member": "MoIr (space group Pmma)", "note": "In r²SCAN and r²SCAN with spin–orbit coupling the program warned that its phonons hadn't converged with their meshes. In HSE06 the program warned of a possible lower state, with a gap or unpaired spins, though true metals can get that warning too. A search of the primitive cell found none.", "r²SCAN": 6.83, "PBEsol": 6.73, "RPBE": 6.96, "r²SCAN with spin–orbit coupling": 7.35, "LAK": 6.93, "TASK": 6.78, "HSE06": 6.97}, {"member": "Mo3Ir (space group Pm-3n)", "note": "In r²SCAN, PBEsol, RPBE and r²SCAN with spin–orbit coupling the program warned that its phonons hadn't converged with their meshes. Its lattice has imaginary harmonic phonons at 295 K in r²SCAN, PBEsol, RPBE and r²SCAN with spin–orbit coupling, of up to 6.5i meV. Whether the real crystal keeps this structure wasn't calculated. In HSE06 the program warned of a possible lower state, with a gap or unpaired spins, though true metals can get that warning too. A search of the primitive cell found none.", "r²SCAN": 8.97, "PBEsol": 8.12, "RPBE": 8.64, "r²SCAN with spin–orbit coupling": 11.1, "LAK": 10.1, "TASK": 8.95, "HSE06": 10.5}], "agreement": {"margin": 0.05, "all methods": {"on_each_member's_sign": {"agree": 3, "disagree": 0}, "on_each_pair's_order": {"agree": 2, "disagree": 1}}, "PBEsol against r²SCAN": {"on_each_member's_sign": {"agree": 3, "disagree": 0}, "on_each_pair's_order": {"agree": 3, "disagree": 0}, "mean_difference": -0.343, "mean_absolute_difference_as_percent_of_the_mean_size": 4.1, "mean_absolute_difference_in_changes_between_members_as_percent_of_their_mean_size": 32.9}, "RPBE against r²SCAN": {"on_each_member's_sign": {"agree": 3, "disagree": 0}, "on_each_pair's_order": {"agree": 3, "disagree": 0}, "mean_difference": -0.00667, "mean_absolute_difference_as_percent_of_the_mean_size": 2.6, "mean_absolute_difference_in_changes_between_members_as_percent_of_their_mean_size": 21.8}, "r²SCAN with spin–orbit coupling against r²SCAN": {"on_each_member's_sign": {"agree": 3, "disagree": 0}, "on_each_pair's_order": {"agree": 2, "disagree": 1}, "mean_difference": 1.09, "mean_absolute_difference_as_percent_of_the_mean_size": 13.1, "mean_absolute_difference_in_changes_between_members_as_percent_of_their_mean_size": 68.8}, "LAK against r²SCAN": {"on_each_member's_sign": {"agree": 3, "disagree": 0}, "on_each_pair's_order": {"agree": 2, "disagree": 1}, "mean_difference": 0.46, "mean_absolute_difference_as_percent_of_the_mean_size": 5.5, "mean_absolute_difference_in_changes_between_members_as_percent_of_their_mean_size": 44.0}, "TASK against r²SCAN": {"on_each_member's_sign": {"agree": 3, "disagree": 0}, "on_each_pair's_order": {"agree": 3, "disagree": 0}, "mean_difference": -0.0667, "mean_absolute_difference_as_percent_of_the_mean_size": 0.8, "mean_absolute_difference_in_changes_between_members_as_percent_of_their_mean_size": 4.7}, "HSE06 against r²SCAN": {"on_each_member's_sign": {"agree": 3, "disagree": 0}, "on_each_pair's_order": {"agree": 2, "disagree": 1}, "mean_difference": 0.687, "mean_absolute_difference_as_percent_of_the_mean_size": 8.2, "mean_absolute_difference_in_changes_between_members_as_percent_of_their_mean_size": 59.4}}}, {"quantity": "the bulk's mean phonon-limited resistivity at 295 K, in µΩ cm", "methods_and_checks": ["Plane-wave PAW DFT, on perfect crystals, each at its functional's own 0 K lattice. The linearised Boltzmann equation was solved with harmonic phonons and their couplings from density-functional perturbation theory. It leaves out thermal expansion, anharmonicity, defects, and scattering by other electrons or by spins. A mean resistivity is that of the mean conductivity. A mean free path is the Fermi surface's ρλ over the resistivity, unless it's weighted by the current. This method missed its lab check. At room temperature the main method differed from the measured phonon-limited resistivities of 10 compounds by a factor of 1.6 on average (7 too low). Studies of one compound can differ by 70%. It differed from 16 less certain values, most of which include defects' resistance, by a factor of 1.9 on average (15 too low)."], "members": [{"member": "MoIr3 (space group P6_3/mmc)", "r²SCAN": 14.7, "PBEsol": 13.4, "RPBE": 15.7, "r²SCAN with spin–orbit coupling": 17.3}, {"member": "MoIr (space group Pmma)", "note": "In r²SCAN and r²SCAN with spin–orbit coupling the program warned that its phonons hadn't converged with their meshes.", "r²SCAN": 11.3, "PBEsol": 9.85, "RPBE": 11.7, "r²SCAN with spin–orbit coupling": 13.4}, {"member": "Mo3Ir (space group Pm-3n)", "note": "In r²SCAN, PBEsol, RPBE and r²SCAN with spin–orbit coupling the program warned that its phonons hadn't converged with their meshes. Its lattice has imaginary harmonic phonons at 295 K in r²SCAN, PBEsol, RPBE and r²SCAN with spin–orbit coupling, of up to 6.5i meV. Whether the real crystal keeps this structure wasn't calculated."}], "agreement": {"margin": 0.05, "all methods": {"on_each_member's_sign": {"agree": 2, "disagree": 0}, "on_each_pair's_order": {"agree": 1, "disagree": 0}}, "PBEsol against r²SCAN": {"on_each_member's_sign": {"agree": 2, "disagree": 0}, "on_each_pair's_order": {"agree": 1, "disagree": 0}, "mean_difference": -1.38, "mean_absolute_difference_as_percent_of_the_mean_size": 10.6, "mean_absolute_difference_in_changes_between_members_as_percent_of_their_mean_size": 4.4}, "RPBE against r²SCAN": {"on_each_member's_sign": {"agree": 2, "disagree": 0}, "on_each_pair's_order": {"agree": 1, "disagree": 0}, "mean_difference": 0.7, "mean_absolute_difference_as_percent_of_the_mean_size": 5.4, "mean_absolute_difference_in_changes_between_members_as_percent_of_their_mean_size": 17.6}, "r²SCAN with spin–orbit coupling against r²SCAN": {"on_each_member's_sign": {"agree": 2, "disagree": 0}, "on_each_pair's_order": {"agree": 1, "disagree": 0}, "mean_difference": 2.35, "mean_absolute_difference_as_percent_of_the_mean_size": 18.1, "mean_absolute_difference_in_changes_between_members_as_percent_of_their_mean_size": 14.7}}}, {"quantity": "the mean resistivity of a 10 nm square line with diffuse walls at 295 K, in µΩ cm", "methods_and_checks": ["Plane-wave PAW DFT, on perfect crystals, each at its functional's own 0 K lattice. Each film or square line is a flawless single crystal at 295 K, with the bulk's bands, and with walls that are assumed to scatter every electron diffusely. Grain boundaries, liners, surface states and confinement are left out, so the narrowest widths only show that model's limit. It's solved in the relaxation-time approximation, in which each state takes the transport time of the nearest patch of the Fermi surface in the bulk's full Boltzmann solution for scattering by phonons. A mean is over 192 evenly spread orientations, as for long grains in series. This model passed its lab check on elemental metals' films. With diffuse faces the main method differed from 16 measured rises in resistivity of thin single-crystal films, of 6 elemental metals and nearly all from one laboratory, by 39% on average (12 too low), where our limit for passing is 50%, and gave about half of the one magnet's. It differed from 12 less certain values by a factor of 1.5 on average. An earlier study of this model missed a stricter limit on more films. Lines are unchecked. No compound has a firm check."], "members": [{"member": "MoIr3 (space group P6_3/mmc)", "r²SCAN": 24.1, "PBEsol": 22.7, "RPBE": 25.2, "r²SCAN with spin–orbit coupling": 27.0}, {"member": "MoIr (space group Pmma)", "note": "In r²SCAN and r²SCAN with spin–orbit coupling the program warned that its phonons hadn't converged with their meshes.", "r²SCAN": 18.4, "PBEsol": 16.8, "RPBE": 18.9, "r²SCAN with spin–orbit coupling": 21.0}], "agreement": {"margin": 0.2, "all methods": {"on_each_member's_sign": {"agree": 2, "disagree": 0}, "on_each_pair's_order": {"agree": 1, "disagree": 0}}, "PBEsol against r²SCAN": {"on_each_member's_sign": {"agree": 2, "disagree": 0}, "on_each_pair's_order": {"agree": 1, "disagree": 0}, "mean_difference": -1.5, "mean_absolute_difference_as_percent_of_the_mean_size": 7.1, "mean_absolute_difference_in_changes_between_members_as_percent_of_their_mean_size": 3.5}, "RPBE against r²SCAN": {"on_each_member's_sign": {"agree": 2, "disagree": 0}, "on_each_pair's_order": {"agree": 1, "disagree": 0}, "mean_difference": 0.8, "mean_absolute_difference_as_percent_of_the_mean_size": 3.8, "mean_absolute_difference_in_changes_between_members_as_percent_of_their_mean_size": 10.5}, "r²SCAN with spin–orbit coupling against r²SCAN": {"on_each_member's_sign": {"agree": 2, "disagree": 0}, "on_each_pair's_order": {"agree": 1, "disagree": 0}, "mean_difference": 2.75, "mean_absolute_difference_as_percent_of_the_mean_size": 12.9, "mean_absolute_difference_in_changes_between_members_as_percent_of_their_mean_size": 5.3}}}]}